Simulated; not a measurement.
{"formula": "Ni2Pt9In", "space_group": "P4/mmm", "property": "relaxed structure and formation energy", "method": {"name": "r²SCAN", "program": "our DFT code", "known_error": "On magnetic metals in our tests, it missed measured formation enthalpies by 0.08 eV per atom and volumes by 2% on average. Its competing phases and elements may have used any of our builds. Put on one zero, their energies agreed within 0.13 meV per atom in nine of ten, but about one magnetic run in fifty ended in another state."}, "notes": ["A learned potential took the relaxation's first steps, and DFT finished it. No distortion of lower symmetry was looked for, except any that an order of spins or orbitals brings, so the crystal may be unstable against one.", "The values with spin–orbit coupling rest on a further run, with no atom moved and the spins started along c. All the others leave it out. In our tests on six compounds, our DFT code and VASP differed by 0.01 eV per atom on average in the coupling's effect on the formation energy.", "The hull is built from a list of measured and predicted phases of these elements, in the same method. Most of those were relaxed by a learned potential and then loosely by DFT, which in a few left the potential's cell as it was.", "In our tests the cohesive energies of 22 transition metals missed by 0.4 eV per atom on average, and a compound carries its elements' errors in proportion.", "The states at the Fermi level are averaged over about 0.1 eV.", "A label such as Pt1 counts that element's sites, in the structure's order.", "The formation energy is relative to ferromagnetic fcc Ni, fcc Pt and tetragonal In.", "Our list of phases has no other structure of this formula, so none was compared.", "r²SCAN can give a metal moments that are too large, or that the real one lacks, and can choose the wrong order."], "structure": {"cell": {"a": 3.908, "c": 11.72}, "sites": [["Ni", "2g", 0, 0, 0.3403], ["Pt", "1c", 0.5, 0.5, 0], ["Pt", "2e", 0, 0.5, 0.5], ["Pt", "2h", 0.5, 0.5, 0.3384], ["Pt", "4i", 0, 0.5, 0.1776], ["In", "1a", 0, 0, 0]], "relaxed_in": "r²SCAN", "before_relaxation": {"source": "a calculated one from the Alexandria database", "space_group": "P4/mmm", "cell": {"a": 3.947, "c": 11.801}, "sites": [["Ni", "2g", 0, 0, 0.3414], ["Pt", "1c", 0.5, 0.5, 0], ["Pt", "2e", 0, 0.5, 0.5], ["Pt", "2h", 0.5, 0.5, 0.3385], ["Pt", "4i", 0, 0.5, 0.178], ["In", "1a", 0, 0, 0]]}}, "values": {"formation_energy_eV_per_atom": -0.188, "energy_above_hull_meV_per_atom": 24, "cohesive_energy_eV_per_atom": 5.42, "band_gap_eV": 0.0, "states_at_fermi_level_per_eV_per_atom": 1.06, "unenhanced_sommerfeld_coefficient_mJ_per_K2_per_mol_of_atoms": 2.49, "density_g_per_cm3": 18.44, "volume_Å3_per_atom": 14.92, "magnetic_order": "antiferromagnetic", "kind_of_order_is_decided_in_this_method": true, "net_moment_μB_per_formula_unit": 0.0, "formation_energy_with_spin_orbit_eV_per_atom": -0.169, "band_gap_with_spin_orbit_eV": 0.0, "states_at_fermi_level_with_spin_orbit_per_eV_per_atom": 1.1, "dimensions_of_bonding": 3, "is_polar": false, "nearest_neighbours_Å": {"Ni–Pt": 2.71, "Pt–Pt": 2.71, "Pt–In": 2.76}, "neighbours": {"Ni": "12 Pt (4 at 2.71, 4 at 2.73 and 4 at 2.76 Å) [cuboctahedron]", "Pt1": "4 In at 2.76 Å and 8 Pt at 2.85 Å [cuboctahedron]", "Pt2": "4 Ni at 2.71 Å and 8 Pt (4 at 2.72 and 4 at 2.76 Å) [cuboctahedron]", "Pt3": "8 Pt (4 at 2.71 and 4 at 2.72 Å) and 4 Ni at 2.76 Å [cuboctahedron]", "Pt4": "8 Pt (2 at 2.71, 4 at 2.76 and 2 at 2.85 Å), 2 Ni at 2.73 Å and 2 In at 2.85 Å [cuboctahedron]", "In": "12 Pt (4 at 2.76 and 8 at 2.85 Å) [cuboctahedron]"}, "shortest_distances_of_other_pairs_Å": {"Ni–Ni": 3.74, "In–In": 3.91, "Ni–In": 3.99}, "lowest_mixture_of_other_formulas": [{"formula": "Ni2Pt7", "space_group": "P-31m", "share_of_atoms": 0.5, "formation_energy_eV_per_atom": -0.093, "structure_is_from": "Alexandria"}, {"formula": "Pt3In", "space_group": "Pm-3m", "share_of_atoms": 0.333, "formation_energy_eV_per_atom": -0.433, "structure_is_from": "the Materials Project"}, {"formula": "NiPt2", "space_group": "I4/mmm", "share_of_atoms": 0.167, "formation_energy_eV_per_atom": -0.125, "structure_is_from": "Alexandria"}], "energy_above_that_mixture_meV_per_atom": 24}, "notes_on_the_results": {"notes": ["The relaxed crystal is itself among the listed phases, one from Alexandria."]}, "run_times": {"relaxation_and_ground_state": ["The learned potential PET-OMat, first guess at the structure, which DFT may not use (12 atoms): 10 s on 4 vCPUs (AMD EPYC).", "Our DFT code, r²SCAN single point, 2 runs (12 atoms, spin-polarised): 28 s (50 k-points) and 1.9 min (256 k-points, light settings) on 4 vCPUs (AMD EPYC).", "Our DFT code, r²SCAN single point (24 atoms, 128 k-points, spin-polarised, light settings): 29 s on 16 vCPUs (AMD EPYC).", "Our DFT code, r²SCAN relaxation, 3 runs (spin-polarised): from 18 s (12 atoms, 196 k-points, 5 steps) to 30 s (24 atoms, 100 k-points, 5 steps) on 16 vCPUs (AMD EPYC), summing to 75 s.", "Our DFT code, r²SCAN single point, 2 runs (12 atoms, 256 k-points, light settings): 13 s and 27 s (spin-polarised) on 4 vCPUs (AMD EPYC).", "Our DFT code, r²SCAN single point, 11 runs (spin-polarised): from 16 s to 35 s (both of those: 24 atoms, 128 k-points, light settings) on 16 vCPUs (AMD EPYC), summing to 4.1 min.", "Our DFT code, r²SCAN single point with band energies (24 atoms, 243 k-points, bands at 65 k-points, spin-polarised): 53 s on 16 vCPUs (AMD EPYC).", "Our DFT code, r²SCAN single point with density of states (24 atoms, 64 k-points, 512-point k-mesh for the density of states, spin-polarised): 36 s on 16 vCPUs (AMD EPYC).", "Our DFT code, r²SCAN+SOC single point with density of states (24 atoms, 64 k-points, 512-point k-mesh for the density of states): 1.8 min on 16 vCPUs (AMD EPYC).", "Together these used 2.7 vCPU-hours."]}}